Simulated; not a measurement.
{"formula": "Sr2MnZrS5", "space_group": "Cmc2_1", "property": "surface energy and band edges", "of": {"face": "(0 1 0)", "termination": "S, with Zr at 0.12 Å beneath it as cut"}, "method": {"name": "r²SCAN on a slab", "program": "dft"}, "notes": ["The cut breaks 8.1 Sr–S (3.05 to 3.15 Å) and 4.1 Zr–S (2.50 Å) bonds per nm², for the two new faces together.", "The slab is bare and stoichiometric. A learned potential (PET-OMat) chose its cut and starting positions, from which r²SCAN relaxed it, with its middle held.", "The remaining notes are on the crystal's structure and ground state.", "r²SCAN can choose the wrong magnetic order, or give one to a crystal that really has none."], "caution": "Some of these results are doubtful; see the notes after them.", "values": {"surface_energy_J_per_m2": null, "ionisation_energy_eV": null, "electron_affinity_eV": null}, "structure": {"cell": {"a": 3.927, "b": 17.093, "c": 12.513}, "sites": [["Sr", "4a", 0, 0.102, 0], ["Sr", "4a", 0, 0.127, 0.3634], ["Mn", "4a", 0, 0.4418, 0.2301], ["Zr", "4a", 0, 0.2127, 0.6528], ["S", "4a", 0, 0.062, 0.6238], ["S", "4a", 0, 0.2803, 0.014], ["S", "4a", 0, 0.3033, 0.2914], ["S", "4a", 0, 0.3581, 0.6743], ["S", "4a", 0, 0.501, 0.3972]], "relaxed_in": "r²SCAN", "starting_structure": "a calculated one from the Alexandria database", "slab": {"atoms": 108, "thickness_A": 25.6, "surface_cell": {"a": 7.86, "b": 12.51, "gamma": 90.0}}}, "ground_state": {"method": "r²SCAN", "program": "dft", "energy_above_hull_meV_per_atom": 19, "magnetic_order": "antiferromagnetic"}, "notes_on_the_results": {"notes": ["More than 3.5 Å below the face, neighbouring atoms move 0.8 Å against each other as the slab relaxes, so it may no longer be a piece of this crystal. So its figures are unreliable, and none is given as a value.", "The remaining notes are on the crystal's structure and ground state.", "Without a U, the gap in r²SCAN of a compound with moments on an open d shell can be several times too narrow."], "on_the_method": {"known_error": "None applies, since it gives no value."}}, "run_times": {"this_property": ["The learned potential PET-OMat, first guess at the structure, which DFT may not use (36 atoms): 10 s on 4 vCPUs (AMD EPYC).", "The learned potential PET-OMat, screening and relaxations of candidate slabs, 7 runs: from 11 s (at most 96 atoms) to 4.6 min (at most 200 atoms, 7 faces) on 16 vCPUs, summing to 16 min.", "r²SCAN relaxation in a fixed cell, 6 runs (spin-polarised, cell with vacuum): from 59 s (72 atoms, 6 k-points, 5 steps) to 11 min (108 atoms, 6 k-points, 6 steps) on 16 vCPUs, summing to 23 min.", "r²SCAN single point, 23 runs (spin-polarised): from 17 s (36 atoms, 18 k-points) to 9.7 min (72 atoms, 49 k-points, cell with vacuum) on 16 vCPUs, summing to 64 min.", "r²SCAN single point, 4 runs (spin-polarised, cell with vacuum): from 7.2 min (108 atoms, 28 k-points) to 24 min (144 atoms, 21 k-points) on 32 vCPUs (Intel Xeon), summing to 54 min.", "r²SCAN single point with band energies, 4 runs (spin-polarised): from 12 s (36 atoms, 8 k-points, bands at 1 k-point) to 8.6 min (108 atoms, 9 k-points, bands at 14 k-points, cell with vacuum) on 16 vCPUs (AMD EPYC), summing to 22 min.", "HSE06 single point (36 atoms, 8 k-points, spin-polarised): 68 s on 32 vCPUs (Intel Xeon).", "HSE06 single point, 2 runs (72 atoms, spin-polarised, cell with vacuum): 11 min (6 k-points) and 16 min (4 k-points) on 16 vCPUs.", "Together these used 70 vCPU-hours.", "These runs were for 9 cuts of its faces together."]}}